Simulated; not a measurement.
{"formula": "NaBiMnF6", "space_group": "P-31c", "property": "refractive index and optical absorption", "method": {"name": "r²SCAN+U by independent particles, moved to HSE06's gap, without excitons, local fields, phonons or spin–orbit coupling", "program": "dft", "known_error": "We have no test on magnets, and in our tests on 54 other crystals with direct gaps over 1.2 eV, it missed the refractive index measured below the gap by 3% on average."}, "notes": ["In a magnet one shift for all transitions is crude, and those within an ion's own shell, which colour many such crystals, are missing. If p, d or f levels of Bi form a band edge, spin–orbit coupling mixes them, which can brighten a weak or forbidden transition, though not one that parity forbids.", "Spin–orbit coupling, which is left out, narrows the band gap by an estimated 0.75 eV, and may move the onsets by as much.", "The onsets share the error of HSE06's gap. In our tests on 44 magnetic insulators of 3d metals, HSE06 missed the measured gap, mostly an edge of absorption, by 0.7 eV on average, and was usually too wide.", "The remaining notes are on the crystal's structure and ground state.", "In our tests on five chlorides and bromides, the gap in r²SCAN with a U was up to 1.5 eV too narrow. We have tested no fluoride, whose gap may be several eV too narrow.", "With spin–orbit coupling a gap in r²SCAN+U is usually too narrow, so it needn't be nearer the real one than the gap without.", "r²SCAN+U can choose the wrong magnetic order, or give one to a crystal that really has none."], "caution": "Some of these results are doubtful; see the notes after them.", "values": {"refractive_index_at_long_wavelengths": 1.59, "electronic_permittivity": 2.54, "refractive_index_at_589_nm": 1.62, "birefringence_at_long_wavelengths": 0.002, "birefringence_at_589_nm": 0.001, "abbe_number": 37, "onset_of_direct_absorption_at_1_per_μm_eV": 5.16, "onset_above_band_gap_eV": 0.38, "onset_of_direct_absorption_at_10_per_μm_eV": 5.43, "direct_absorption_at_589_nm_per_μm": 0, "efficiency_of_an_ideal_solar_cell_0.5_μm_thick_by_direct_absorption_percent": 0.0}, "structure": {"cell": {"a": 5.575, "c": 9.912}, "sites": [["Na", "2c", "1/3", "2/3", 0.25], ["Bi", "2b", 0, 0, 0], ["Mn", "2d", "2/3", "1/3", 0.25], ["F", "12i", 0.0211, 0.3453, 0.6324]], "relaxed_in": "r²SCAN+U (U = 1.7 eV on Mn)", "starting_structure": "a calculated one from the Alexandria database"}, "ground_state": {"method": "r²SCAN+U", "program": "dft", "energy_above_hull_meV_per_atom": 41, "magnetic_order": "antiferromagnetic"}, "notes_on_the_results": {"notes": ["Every transition is moved up by 0.96 eV, which makes the least direct gap 4.86 eV, as in HSE06. The band gap in HSE06 is 4.78 eV, and without phonons nothing is absorbed between the two.", "The transition across r²SCAN+U's least direct gap is forbidden or nearly so: its Kane energy 2|p|²/m is under 0.01 eV. The first transition at that point whose mean Kane energy is 1 eV or more lies 1.56 eV higher.", "The polarisations' onsets lie close together: their spread, from where one reaches 1 per μm to where all do, is 0.07 eV.", "Up to 12 eV, the mean ε₂, smoothed by 0.1 eV, has peaks of 1.5 at 6.0 eV, 2.3 at 7.4 eV, 3.0 at 8.1 eV and 2.9 at 10.1 eV.", "The order of its spins splits polarisations that the given structure makes alike, so the spread of the onsets is unsure, and the birefringence may owe something to that order.", "The remaining notes are on the crystal's structure and ground state.", "The ground state's band edges weren't searched for again with spin–orbit coupling, so its gap with that may be too wide."]}, "run_times": {"this_property": ["HSE06 single point with band energies (36 atoms, 12 k-points, bands at 8 k-points, spin-polarised): 3.1 min on 16 vCPUs (Intel Xeon).", "r²SCAN+U single point with independent-particle optics (36 atoms, 96 k-points, 294 bands, k·p interpolation between the k-points, spin-polarised): 5.8 min on 16 vCPUs (Intel Xeon).", "r²SCAN+U single point with independent-particle optics (36 atoms, 96 k-points, 1 k-point for the optics, 84 empty bands, spin-polarised): 3.3 min on 16 vCPUs (Intel Xeon).", "Together these used 3.3 vCPU-hours."]}}